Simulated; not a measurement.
{"formula": "KPaPuS4", "space_group": "Imma", "property": "electric field gradients and quadrupole couplings", "method": {"name": "r²SCAN+rVV10", "program": "dft", "known_error": "In our tests on 74 crystals, none a known magnet or with a U, 83 quadrupole couplings lay typically 10% from the measured ones, but small ones can be far off, and in four salts with nearly degenerate d orbitals Fe's Mössbauer splittings were mostly 1.6 to 3 times too large."}, "notes": ["The gradients are for atoms at rest. Vzz is the tensor's principal value of largest size. A coupling is the size of eQVzz/h, for the isotope's tabulated quadrupole moment Q (Stone, IAEA, INDC(NDS)-0833, 2021). A site's number counts its element's sites in the structure's order.", "Spin–orbit coupling is left out, which can move the gradients at and beside Pa and Pu. In our tests it moved some heavy elements' by next to nothing, and Bi's in Bi₂Se₃ by over half.", "The gradients are those of the magnetic state, whose order, uneven filling of the orbitals or slight distortion can give a site a gradient or an asymmetry that the structure's symmetry forbids. Where it makes a site's atoms differ, the largest is given. An NQR line leaves out the hyperfine field of that order, which would split it.", "The remaining notes are on the crystal's structure and ground state.", "Few compounds of Pa have been made, so a missing competing phase is likelier than usual.", "A partly filled 5f shell has several states in r²SCAN, and a calculation can end in one that is up to 0.1 eV per atom above the lowest, with another gap and another ranking of the magnetic orders.", "The ground state's moments on protactinium and plutonium are the spins alone, without the orbital moments that spin–orbit coupling brings. The real moments on protactinium and plutonium, and their order, may be quite different, or they may vanish.", "r²SCAN puts the filled 5f levels of protactinium and plutonium too high and the empty ones too low, so the real gap may be much wider than r²SCAN's.", "r²SCAN+rVV10 can choose the wrong magnetic order, or give one to a crystal that really has none."], "caution": "The crystal's structure or ground state is in some doubt; see the notes after the results.", "structure": {"cell": {"a": 8.415, "b": 8.519, "c": 11.899}, "sites": [["K", "4e", 0, 0.25, 0.6239], ["Pa", "4c", 0.25, 0.25, 0.25], ["Pu", "4a", 0, 0, 0], ["S", "8h", 0, 0.0407, 0.2362], ["S", "8i", 0.2147, 0.25, 0.0224]], "relaxed_in": "r²SCAN+rVV10", "starting_structure": "a calculated one from the Alexandria database"}, "values": {"sites": {"K": {"Vzz_1e21_V_per_m2": 0.085, "asymmetry": 0.24, "Vzz_axis": "along c", "isotope": "39K", "quadrupole_coupling_size_MHz": 0.123, "highest_NQR_line_MHz": 0.062}, "Pa": {"Vzz_1e21_V_per_m2": null}, "Pu": {"Vzz_1e21_V_per_m2": null}, "S1": {"Vzz_1e21_V_per_m2": -1.35, "asymmetry": 0.32, "isotope": "33S", "quadrupole_coupling_size_MHz": 2.26, "highest_NQR_line_MHz": 1.15}, "S2": {"Vzz_1e21_V_per_m2": -1.47, "asymmetry": 0.49, "isotope": "33S", "quadrupole_coupling_size_MHz": 2.47, "highest_NQR_line_MHz": 1.28}}}, "ground_state": {"method": "r²SCAN+rVV10", "program": "dft", "energy_above_hull_meV_per_atom": 106, "magnetic_order": "ferromagnetic", "kind_of_order_is_decided_in_this_method": false}, "notes_on_the_results": {"notes": ["In 10²¹ V/m², Vzz comes out as −20.9 (asymmetry 0.47) at Pa and +6.38 (asymmetry 0.02) at Pu. That isn't given as a value, since the f shell may be partly filled, and this calculation can't be relied on for which of its orbitals are filled.", "The remaining notes are on the crystal's structure and ground state.", "The magnetic order is undecided, since the lowest states are too close to rank with confidence."]}, "run_times": {"this_property": ["r²SCAN+rVV10 single point with electric field gradients, 2 runs (14 atoms, spin-polarised): 2.4 min (6×6×6 k-mesh) and 3.8 min (8×8×8 k-mesh) on 16 vCPUs (Intel Xeon)."]}}